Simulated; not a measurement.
{"formula": "C8H14ClN3O4S", "space_group": "P2_1", "property": "Bader charges", "method": {"name": "r²SCAN+rVV10, with Bader's analysis of the density", "program": "our DFT code", "known_error": "In our tests on over 100 crystals, our DFT code's and VASP's mean charges of an element differed by 0.01 e in the median, and by about 0.3 e at most, in perchlorates, where our DFT code's match a calculation with all the electrons."}, "notes": ["Sites are numbered by element in the order of the structure's list, and are given only where an element's atoms differ by 0.05 e or more.", "A Bader charge is not an oxidation state: in a salt it's usually smaller, and in an alloy it also counts how the atoms share the space.", "Our own script averages the atoms' charges, and gives any maximum of the density on a bond between two like atoms of a non-metal or metalloid to those atoms.", "The remaining notes are on the crystal's structure and ground state.", "In a crystal of molecules, the gap in r²SCAN+rVV10 was typically 35 to 45% narrower than by G₀W₀ in our tests."], "structure": {"cell": {"a": 5.172, "b": 16.975, "c": 6.721, "beta": 98.8}, "sites": [["C", "2a", 0.0294, 0, 0.316], ["C", "2a", 0.087, 0.745, 0.4666], ["C", "2a", 0.1571, 0.9933, 0.5327], ["C", "2a", 0.1991, 0.6653, 0.1932], ["C", "2a", 0.3001, 0.7125, 0.597], ["C", "2a", 0.418, 0.0792, 0.7619], ["C", "2a", 0.451, 0.6581, 0.5213], ["C", "2a", 0.4555, 0.499, 0.1923], ["H", "2a", -0.0079, 0.94, 0.2574], ["H", "2a", 0.045, 0.3207, 0.3345], ["H", "2a", 0.0323, 0.9585, 0.6165], ["H", "2a", 0.07, 0.0795, 0.1165], ["H", "2a", 0.1092, 0.2422, 0.8231], ["H", "2a", 0.1615, 0.5282, 0.6859], ["H", "2a", 0.1363, 0.3566, 0.0383], ["H", "2a", 0.1684, 0.8555, 0.9681], ["H", "2a", 0.2279, 0.3165, 0.5814], ["H", "2a", 0.2458, 0.5025, 0.1417], ["H", "2a", 0.3396, 0.73, 0.7533], ["H", "2a", 0.3759, 0.1073, 0.8996], ["H", "2a", 0.3857, 0.1292, 0.3871], ["H", "2a", 0.451, 0.9695, 0.9223], ["O", "2a", 0.0041, 0.872, 0.8872], ["O", "2a", 0.1525, 0.645, 0.0162], ["O", "2a", 0.1856, 0.0426, 0.1978], ["O", "2a", 0.1876, 0.0703, 0.6262], ["N", "2a", 0.048, 0.7195, 0.2725], ["N", "2a", 0.0755, 0.2973, 0.4784], ["N", "2a", 0.4051, 0.6352, 0.3253], ["S", "2a", 0.4799, 0.9484, 0.5687], ["Cl", "2a", 0.4532, 0.3136, 0.8983]], "relaxed_in": "r²SCAN+rVV10", "starting_structure": "a measured one from the Crystallography Open Database"}, "values": {"mean_charges_e": {"C": 0.67, "H": 0.3, "O": -1.2, "N": -1.33, "S": 0.01, "Cl": -0.76}, "charges_of_unlike_sites_e": {"C1": 0.54, "C2": 1.16, "C3": 0.36, "C4": 2.01, "C5": 0.08, "C6": 0.87, "C7": 0.41, "C8": -0.1, "H1": 0.04, "H2": 0.54, "H3": 0.09, "H4": 0.62, "H5": 0.5, "H6": 0.06, "H7": 0.6, "H8": 0.6, "H9": 0.49, "H10": 0.1, "H11": 0.14, "H12": 0.1, "H13": 0.2, "H14": 0.1, "O1": -1.24, "O2": -1.26, "O3": -1.18, "O4": -1.11, "N1": -1.34, "N2": -1.35, "N3": -1.29}, "mean_basin_volumes_Å3": {"C": 7.6, "H": 4.3, "O": 16.6, "N": 13.3, "S": 26.5, "Cl": 33.9}}, "ground_state": {"method": "r²SCAN+rVV10", "program": "our DFT code", "energy_above_hull_meV_per_atom": 186, "magnetic_order": "none"}, "run_times": {"this_property": ["Our DFT code, r²SCAN+rVV10 single point with Bader charges (62 atoms, 72 k-points): 48 s on 16 vCPUs (Intel Xeon)."]}}